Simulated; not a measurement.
{"formula": "Ta5Si3", "space_group": "I4/mcm", "property": "a structure, formation energy and energy above competing phases from up to four learned potentials", "method": {"name": "a look by learned potentials, starting from the crystal as relaxed in r²SCAN", "program": "UPET 0.3.1; MACE 0.3.16; ASE 3.30", "run_in": "the learned potential PET-MAD", "as_run": ["Learned potentials relaxed the crystal again, with its symmetry kept, so the structure and all values here come from their relaxations and not from DFT's. They give no moments and no gap. This is PET-MAD's structure."], "in_general": "Up to four learned potentials, and not DFT, relax the crystal, its elements and its likeliest competing phases: PET-MAD 1.6 and PET-OMATPES, which learned r²SCAN, and PET-OMat and MACE-MPA-0, which learned PBE. The first that suits it gives the values. None has dispersion or tells magnetic orders apart. For nine in ten dense, nonmagnetic crystals, volume was within 1% of r²SCAN's, and energy above competing phases within 25 meV per atom. ASE relaxes each structure, and our own scripts compare their energies. A gas is taken as a solid, with a fixed correction to r²SCAN's gas in the potentials that learned that functional."}, "notes": ["potential | learned from | space group | volume (Å³ per atom) | formation energy (eV per atom) | height above the lowest mixture (meV per atom) | height above the formula's lowest other listed structure (meV per atom)", "Fixed settings of the potentials' relaxations of a crystal and its competing phases, unless a run says otherwise: BFGS moves the atoms and the cell together, in steps of up to 0.15 Å, until the forces are under 0.003 eV/Å or ten energies in a row lie within 0.04 meV per atom. It stops after 300 steps, or fewer in a cell of over 20 atoms, and has then settled only if its energy moved by under 2 meV per atom in the last fifth of those steps."], "structure": {"cell": {"a": 6.528, "c": 11.855}, "sites": [["Ta", "4c", 0, 0, 0], ["Ta", "16l", 0.1651, 0.6651, 0.1499], ["Si", "4a", 0, 0, 0.25], ["Si", "8h", 0.3704, 0.8704, 0]], "relaxed_in": "r²SCAN", "starting_structure": "a measured one from the Crystallography Open Database"}, "values": {"volume_in_a_learned_potential_at_its_own_relaxed_structure_in_Å³_per_atom": 15.75, "formation_energy_in_a_learned_potential_at_its_own_relaxed_structures_in_eV_per_atom": -0.665, "energy_above_competing_phases_in_a_learned_potential_at_its_own_relaxed_structures_in_meV_per_atom": -28}, "notes_on_the_results": {"notes": ["Learned potentials relaxed the crystal again, with its symmetry kept, so the structure and all values here come from their relaxations and not from DFT's. They give no moments and no gap. This is PET-MAD's structure.", "Relaxed Ta₅Si₃: space group I4/mcm, 16 atoms in the primitive cell, 15.75 Å³ per atom, 13.04 g/cm³", "{\"group\": \"I4/mcm\", \"cell\": {\"a\": 6.521, \"c\": 11.849}, \"sites\": [[\"Ta\", \"4c\", 0, 0, 0], [\"Ta\", \"16l\", 0.1653, 0.6653, 0.1501], [\"Si\", \"4a\", 0, 0, 0.25], [\"Si\", \"8h\", 0.3709, 0.8709, 0]]}", "Neighbours: Ta1 has 6 Si (4 at 2.56 and 2 at 2.96 Å) and 8 Ta at 3.02 Å. Ta2 has 5 Si (1 at 2.60, 2 at 2.63 and 2 at 2.71 Å) and 10 Ta at 2.84 to 3.44 Å. Si1 has 10 Ta (8 at 2.71 and 2 at 2.96 Å). Si2 has 1 Si at 2.38 Å and 8 Ta (2 at 2.56, 2 at 2.60 and 4 at 2.63 Å).", "PET-MAD | r²SCAN | I4/mcm | 15.75 | −0.665 | −28 | −53", "PET-OMATPES | r²SCAN | I4/mcm | 15.83 | −0.655 | −43 | −36", "PET-OMat | PBE | I4/mcm | 16.03 | −0.609 | −36 | −34", "MACE-MPA-0 | PBE | I4/mcm | 15.77 | −0.620 | −26 | −38", "Each potential's energies are on its own scale. It relaxed the elements too, and the listed phases that were likeliest to compete: 2 compounds of other formulas and one other structure of this formula. In PET-MAD the energy above these competing phases is −28 meV per atom, which is the height above the mixture.", "In each potential, the lowest mixture is 62% Ta₃Si₂ (structure by analogy, space group P4/mbm) and 38% Ta₂Si (from the Materials Project, space group I4/mcm), by atoms. In each potential, the formula's lowest other listed structure is Ta₅Si₃ (from the Materials Project, space group I4/mcm).", "Relaxing the crystal took 7 steps in PET-MAD, 5 steps in PET-OMATPES (from PET-MAD's result), 7 steps in PET-OMat and 9 steps in MACE-MPA-0."]}, "run_times": {"this_calculation": ["The learned potentials MACE-MPA-0, PET-MAD, PET-OMat and PET-OMATPES, relaxation in each, 8 runs: from 11 s (1 atom) to 40 s (16 atoms) on 4 vCPUs, summing to 3.5 min."]}}